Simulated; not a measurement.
{"formula": "Mg3Rh5P2", "space_group": "P4/mbm", "property": "relaxed structure and formation energy", "method": {"name": "r²SCAN", "program": "dft", "known_error": "On compounds other than oxides and halides in our tests, it missed measured formation enthalpies by 0.06 eV per atom and volumes by 1.6% on average. Its competing phases and elements may have used any of our builds. Put on one zero, their energies agreed within 0.13 meV per atom in nine of ten, but about one magnetic run in fifty ended in another state."}, "notes": ["A learned potential took the relaxation's first steps, and DFT finished it. No distortion of lower symmetry was looked for, except any that an order of spins or orbitals brings, so the crystal may be unstable against one.", "The hull is built from a list of measured and predicted phases of these elements, in the same method. Most of those were relaxed by a learned potential and then loosely by DFT, which in a few left the potential's cell as it was.", "In our tests the cohesive energies of 22 transition metals missed by 0.4 eV per atom on average, and a compound carries its elements' errors in proportion.", "The states at the Fermi level are averaged over about 0.1 eV.", "A label such as Mg1 counts that element's sites, in the structure's order.", "The formation energy is relative to hcp Mg, fcc Rh and black P (measured enthalpies usually start from red P or else from white P, which lies higher).", "Our list of phases has no other structure of this formula, so none was compared."], "values": {"formation_energy_eV_per_atom": -0.736, "energy_above_hull_meV_per_atom": 0, "cohesive_energy_eV_per_atom": 4.65, "band_gap_eV": 0.0, "states_at_fermi_level_per_eV_per_atom": 0.28, "unenhanced_sommerfeld_coefficient_mJ_per_K2_per_mol_of_atoms": 0.66, "density_g_per_cm3": 7.31, "volume_Å3_per_atom": 14.76, "magnetic_order": "none", "dimensions_of_bonding": 3, "is_polar": false, "nearest_neighbours_Å": {"Rh–P": 2.27, "Mg–P": 2.67, "Mg–Rh": 2.71}, "neighbours": {"Mg1": "8 Rh at 2.71 Å [cube]", "Mg2": "3 P (1 at 2.67 and 2 at 2.89 Å) and 6 Rh (2 at 2.84 and 4 at 2.95 Å)", "Rh1": "4 P at 2.38 Å, 4 Rh at 2.79 Å and 4 Mg at 2.84 Å", "Rh2": "2 P at 2.27 Å (92° apart), 6 Mg (2 at 2.71, 2 at 2.95 and 2 at 3.04 Å) and 4 Rh (1 at 2.79, 1 at 2.84 and 2 at 3.05 Å)", "P": "6 Rh (4 at 2.27 and 2 at 2.38 Å) and 3 Mg (1 at 2.67 and 2 at 2.89 Å)"}, "shortest_distances_of_other_pairs_Å": {"Mg–Mg": 3.28}, "lowest_mixture_of_other_formulas": [{"formula": "MgRh2P", "space_group": "Pnma", "share_of_atoms": 0.7, "formation_energy_eV_per_atom": -0.785, "structure_is_from": "OQMD"}, {"formula": "Mg5Rh6P", "space_group": "Immm", "share_of_atoms": 0.3, "formation_energy_eV_per_atom": -0.612, "structure_is_from": "Alexandria"}], "energy_above_that_mixture_meV_per_atom": -3}, "structure": {"cell": {"a": 9.486, "c": 3.281}, "sites": [["Mg", "2a", 0, 0, 0], ["Mg", "4g", 0.1728, 0.6728, 0], ["Rh", "2c", 0, 0.5, 0.5], ["Rh", "8j", 0.0729, 0.2151, 0.5], ["P", "4g", 0.3714, 0.8714, 0]], "relaxed_in": "r²SCAN", "before_relaxation": {"source": "a calculated one from the Alexandria database", "space_group": "P4/mbm", "cell": {"a": 9.568, "c": 3.3}, "sites": [["Mg", "2a", 0, 0, 0], ["Mg", "4g", 0.1729, 0.6729, 0], ["Rh", "2c", 0, 0.5, 0.5], ["Rh", "8j", 0.073, 0.2137, 0.5], ["P", "4g", 0.3715, 0.8715, 0]]}}, "notes_on_the_results": {"notes": ["Through its 3 P, Mg2 shares edges with 1 Mg and 2 Rh, and corners with 4 Mg (Mg–P–Mg 127°) and 14 Rh. Through its 4 P, Rh1 shares edges with 4 Mg and 6 Rh, and corners with 4 Mg and 8 Rh (Rh–P–Rh 135°). Through its 2 P, Rh2 shares edges with 2 Rh, and corners with 6 Mg and 6 Rh (Rh–P–Rh 92 to 145°).", "The relaxed crystal is itself among the listed phases, one from Alexandria.", "No lower state came from starting with parallel spins.", "Its electrons could fill whole bands, but these overlap the next by at least 1.55 eV."]}, "run_times": {"relaxation_and_ground_state": ["The learned potential PET-MAD, first guess at the structure, which DFT may not use (20 atoms): 14 s on 4 vCPUs (AMD EPYC).", "r²SCAN single point, 4 runs (20 atoms): from 15 s (108 k-points, light settings) to 41 s (108 k-points, spin-polarised, light settings) on 4 vCPUs (Intel Xeon), summing to 2.0 min.", "r²SCAN single point (20 atoms, 288 k-points): 8 s on 16 vCPUs (AMD EPYC).", "r²SCAN relaxation (20 atoms, 126 k-points, 6 steps): 21 s on 16 vCPUs (Intel Xeon).", "r²SCAN single point with band energies (20 atoms, 144 k-points, bands at 108 k-points): 30 s on 16 vCPUs (Intel Xeon).", "Together these used 25 vCPU-minutes."]}}